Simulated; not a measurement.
{"film": "amorphous In–Ga–Zn oxide (In:Ga:Zn = 2:1:2)", "defect": "one added F", "series": "Added F atoms in amorphous In–Ga–Zn oxide (In:Ga:Zn = 2:1:2), from site to site", "method": "Plane-wave PAW DFT in our DFT code, at the one k-point (¼, ¼, ¼) and at the film's own fixed lattice. r²SCAN found the structures, with the middle of a smooth cutoff at 330 eV in the searches and then at 540 eV. HSE06, DD-PBE0 and HISS are single points at those structures, at 510 eV. DD-PBE0 has 1/ε∞ = 0.265 of exact exchange, by the film's calculated ε∞, and HISS is a double range-separated hybrid. An even number of electrons was relaxed without spin, and then tested for a lower magnetic state in r²SCAN, but not in the hybrids. \"HSE06, relaxed\" is no single point, but has each structure converged again in HSE06. At each charge DFT relaxed starting structures about the site. Where a first round of those gave a form of the wanted sort, with an even number of electrons, a learned potential proposed more. The lowest form of that sort was taken, which needn't be the lowest in the cell. Where hops were searched, it then settled, step by step, into any lower minimum that it reaches with its charge kept, either over less than 0.2 eV or, if that minimum is no hop away, by a way no higher than its lowest hop. The film wasn't annealed about it. Only the ion F⁻ was searched, between the film's atoms or in the place of an O that it pushes out. The first starts lay within about 3.5 Å of the chosen O, and were followed wherever they relaxed to. A formation energy has the Fermi level at the same method's conduction edge, counts F from ½F₂ at rest, and has Kumagai and Oba's correction for a charge's images. The edges are from a 2×2×2 mesh through Γ. Electrons that spread over more than a quarter of the atoms are the band's, and give no value. Atoms' charges and spins, lengths and harmonic wavenumbers are r²SCAN's, the last with all but the defect's own atoms held. A free energy adds the ideal gases, those atoms' modes and an O₂'s spin states, less the chosen O's three modes for each O of the film that those atoms include or replace, and no other change in the film's vibrations or edges. To see whether the glass itself had relaxed, each of r²SCAN's forms was undone and relaxed, which can miss a gain. A form one hop away wasn't, and may include one. It's the end of a hop that was recorded, and others may end lower. In, Ga and Zn count as bonded to O, F or N within 2.65, 2.35 and 2.5 Å, and to Cl within 0.35 more. Two anions are bonded within 2.1 Å, or 2.3 with Cl. A metal's count of O leaves out an added O₂. Its bond to O is broken or made if it passes that length by 0.15 Å on both sides. Coordinates are in Å from the middle of the defect's anions, or from the O that has most of a lone hole, as are a form's distances to the chosen site and to other forms. The film's change leaves out any atom that is added or taken out, with its bonds.", "film's_making": "The film is modelled by 7 cubic, periodic and stoichiometric cells of 161 atoms, with no surface and no hydrogen of their own. A learned potential cooled each from a melt, at 10 K/ps from 1,900 to 700 K, at no pressure. 1 more of this film's cells was dropped for beginning to crystallise. r²SCAN relaxed the cells to zero pressure, though a cube keeps a shear stress of about 1 GPa, and aged them: it put a vacancy (neutral, and +2) or a proton at each O, or a hydride beside each metal atom, relaxed, undid that and relaxed again, and kept any form that was over 0.04 eV lower with no O–O or metal–metal bond. A wider search can still find lower ones. A sputtered or ALD film isn't made so, and its structure may differ.", "known_errors": "At 30 sites of ten such defects in three compositions, r²SCAN's search was repeated with up to twice the starts and other random shakes. Of their 55 forms, 51 kept their energy within 0.05 eV. The other four differed by 0.3 to 0.5 eV (20 to 35% of r²SCAN's mean gap), two each way, so a search can miss a lower form. In cells four times as large, relaxed again in r²SCAN at the lower cutoff and with no new search, 55 formation energies moved by 0.13 eV, and 39 levels by 0.12 (root mean squares; both about 9% of that gap). Those of charged added O, of two holes and of two trapped electrons moved by up to 0.5. At the same structures, 16 r²SCAN levels differed in VASP by 0.04 eV, and 47 formation energies by 0.08 (root mean squares; 3 and 6% of that gap).", "lab_check": "No energy or level of this defect in an amorphous film was compared with a measurement, so those and their trends with composition are unchecked. In crystals, the enthalpies of making ZnF₂ and GaF₃ from their metals' oxides and F₂, with O₂ given off, were compared with measured ones, at 298 K and with r²SCAN's harmonic modes. HSE06's were 2.5% off (0.05 eV for each F; a root mean square), within our bar of 0.2 eV, r²SCAN's and DD-PBE0's 3%, and HISS's 6%. HSE06's gap of amorphous InGaZnO₄ is 21% under measured ones, and DD-PBE0's and HISS's are 8 to 9% over.", "cell": {"atoms": "In28 Ga14 Zn28 O91", "side_Å": 12.82, "film's_density_g/cm³": 6.03}, "site": "cell 6, site 87, an O that was chosen at random, apart from its cell's others", "cell's_gap_eV": {"r²SCAN": 1.3, "HSE06": 2.38, "DD-PBE0": 3.22, "HISS": 3.32, "HSE06, relaxed": 2.44}, "calculated_static_permittivity_in_the_correction": 13.2, "charges": [{"charge": "−1", "starting_structures": "45", "it_is": "a fluoride ion", "its_anions": [{"atom": "F", "its_metals_(and_how_many_O_each_has)": "Zn at 2.06 Å (4 O), Zn at 2.09 Å (4 O), In at 2.37 Å (5 O)", "Bader_charge_e": -0.8}], "from_the_chosen_site_Å": 4.69, "film's_change": {"furthest_move": "O by 0.56 Å", "move_over_0.5_Å": "1 O", "bonds_made": "1 In–O"}, "atoms_within_3.5_Å_xyz": "F 0.00 0.00 0.00; Zn -0.03 0.47 -2.01; Zn 1.74 -0.35 1.09; In -0.51 -2.24 -0.60; Zn -0.84 1.12 2.13; O 1.50 -2.12 0.15; O 0.45 -0.32 2.62; O -1.31 -1.08 -2.09; O -1.99 1.89 0.64; O 0.11 2.39 -1.51; O 2.54 1.60 0.61; O 1.94 -0.07 -2.44; O -1.31 -2.66 1.26; Ga -1.39 3.00 -0.68; Zn 2.25 -1.94 -1.69", "its_own_atoms'_wavenumbers_cm⁻¹": [357, 262, 208], "formation_energy_eV": {"r²SCAN": -2.96, "HSE06": -2.84, "DD-PBE0": -3.22, "HISS": -3.38, "HSE06, relaxed": -2.86}, "of_which_the_images'_correction_in_r²SCAN_eV": 0.08, "to_add_for_a_free_energy_eV": {"against": "1 bar of F₂", "100 °C": 0.32, "250 °C": 0.44}}], "note_on_the_runs": "A run of rough relaxations has up to four, with the time of all and the steps of the longest.", "run_times": ["rough r²SCAN relaxations of a search, in our DFT code, 13 runs (161 to 162 atoms): 76 to 1,290 s each on 4 vCPUs (AMD EPYC, Intel Xeon).", "relaxations with a learned potential, and not DFT (162 atoms): 5 s on one shared H100.", "r²SCAN relaxation and single point, in our DFT code, 2 runs (161 to 162 atoms): 190 to 573 s each on 8 vCPUs (AMD EPYC, Intel Xeon).", "single points in HSE06, DD-PBE0, HISS, with the search for lower states, in our DFT code (162 atoms): 41 s on one H100.", "HSE06 relaxation and single point, in our DFT code (162 atoms): 40 s on one H100.", "r²SCAN force constants by finite differences, in our DFT code, 2 runs (161 to 162 atoms): 263 to 345 s each on 8 vCPUs (AMD EPYC, Intel Xeon).", "the molecule F₂ in each method, with its modes, in our DFT code (2 atoms): 199 s on 8 vCPUs (AMD EPYC).", "rough r²SCAN relaxations of a search, in our DFT code (161 atoms): 39 s on 8 vCPUs (AMD EPYC).", "r²SCAN relaxation and single point, in our DFT code (161 atoms): 12 s on one H200.", "single points in HSE06, DD-PBE0, HISS, with the search for lower states, in our DFT code (161 atoms): 44 s on one H200.", "HSE06 relaxation and single point, in our DFT code (161 atoms): 20 s on one H200.", "single points in r²SCAN, HSE06, DD-PBE0, HISS, with the search for lower states, in our DFT code (161 atoms): 153 s on one H200.", "single points in HSE06, with the search for lower states, in our DFT code (161 atoms): 38 s on one H200."]}